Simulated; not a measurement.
{"formula": "Y3CoO6", "space_group": "Cmc2_1", "property": "magnetic ground state among collinear orders", "method": {"name": "r²SCAN+U (U = 2.3 eV on Co)", "program": "dft", "known_error": "On oxides and halides with a U in our tests, it told rightly whether a magnet has a net moment or is an antiferromagnet in 158 of 184, missed measured ordered moments by 0.3 μB on average, and gave an order to 10 of 11 that really have none. Its competing phases and elements may have used any of our builds. Put on one zero, their energies agreed within 0.13 meV per atom in nine of ten, but about one magnetic run in fifty ended in another state."}, "notes": ["The moments are spins alone, and a site's is that within a sphere whose radius is about 0.4 of its atom's shortest bond.", "A label such as O1 counts that element's sites, in the structure's order.", "In our tests on oxides, the gap in r²SCAN with a U missed measured ones by 0.5 eV on average, and was about as often too wide as too narrow."], "caution": "Some of these results are doubtful; see the notes after them.", "values": {"magnetic_order": "ferromagnetic", "kind_of_order_is_decided_in_this_method": true, "net_moment_μB_per_formula_unit": 4.0, "magnetisation_T": 0.35, "site_moments_μB": {"Co": 2.79, "O1": 0.2, "O2": 0.24, "O3": 0.17}, "list_of_orders": [{"order": "parallel spins", "energy_meV_per_magnetic_atom": 0}, {"order": "spins opposed in none of the Co–Co pairs at 4.92 Å, half at 5.38 Å and all at 7.46 Å", "energy_meV_per_magnetic_atom": 1.1}, {"order": "spins opposed in none of the Co–Co pairs at 4.92 Å, half at 5.38 Å and none at 7.46 Å", "energy_meV_per_magnetic_atom": 1.1}, {"order": "spins opposed in none of the Co–Co pairs at 4.92 Å, all at 5.38 Å and none at 7.46 Å", "energy_meV_per_magnetic_atom": 2.3}, {"order": "spins opposed in all of the Co–Co pairs at 4.92 Å, none at 5.38 Å and all at 7.46 Å", "energy_meV_per_magnetic_atom": 3.2}]}, "structure": {"cell": {"a": 8.851, "b": 11.069, "c": 5.413}, "sites": [["Y", "4a", 0, 0.1025, 0], ["Y", "8b", 0.1964, 0.3918, 0.0504], ["Co", "4a", 0, 0.3142, 0.579], ["O", "4a", 0, 0.2841, 0.2483], ["O", "4a", 0, 0.4589, 0.7486], ["O", "8b", 0.1567, 0.2368, 0.766], ["O", "8b", 0.1606, 0.017, 0.2767]], "relaxed_in": "r²SCAN+U (U = 2.3 eV on Co)", "starting_structure": "a calculated one from the Alexandria database"}, "ground_state": {"method": "r²SCAN+U", "program": "dft", "energy_above_hull_meV_per_atom": 33}, "notes_on_the_results": {"notes": ["By their coarse meshes of k-points, the list's energies can be several meV off.", "This is the lowest state found from 11 collinear starts. The list's distances and energies, per Co, are from rougher runs with fewer k-points, on the structure relaxed from parallel spins. With the full k-points, and relaxed only where that promised a gain, the best other state lies 1.1 meV per Co higher. The list leaves out further states, from +3.0 up.", "The electrons with a U may settle in several states, and this is the lowest that a search found in this cell."]}}